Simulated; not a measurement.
{"formula": "K4Zr5O12", "space_group": "P-3m1", "property": "effective masses", "method": {"name": "r²SCAN without spin–orbit coupling or phonons, as the bare bands' conductivity masses, averaged over each edge's carriers at 300 K", "program": "The DFT code and BoltzTraP2 26.3.1", "known_error": "In our tests against HSE06 with spin–orbit coupling, r²SCAN's mean masses were 8% off for the electrons of 12 semiconductors and 13% off for the holes of nine, which were mostly too light."}, "notes": ["A carrier's mass is the harmonic mean over directions.", "The distance to the next band is the least at one k-point, among the states within 0.1 eV of the edge.", "A density-of-states mass gives the effective density of states at 300 K, and can lie under the conductivity mass where a band isn't parabolic.", "Values are capped at 50 mₑ. A heavier mass is only rough, and the interpolation's noise can make it far too light.", "The remaining notes are on the crystal's structure and ground state.", "The gap in r²SCAN is typically 20 to 30% too narrow, by our tests."], "values": {"electron_mass_mₑ": 1.9, "electron_masses_by_direction_mₑ": {"in the ab plane": 1.7, "along c": 2.4}, "electron_density_of_states_mass_mₑ": 1.6, "effective_density_of_conduction_states_at_300_K_per_cm3": 4.9e+19, "conduction_bottom_at": "Γ", "distance_to_the_next_conduction_band_eV": 0.52, "hole_mass_mₑ": 2.3, "hole_masses_by_direction_mₑ": {"in the ab plane": 1.6, "along c": "over 50"}, "hole_density_of_states_mass_mₑ": 2.7, "effective_density_of_valence_states_at_300_K_per_cm3": 1.1e+20, "valence_top_at": "Γ", "distance_to_the_next_valence_band_eV": 0.12}, "structure": {"cell": {"a": 5.829, "c": 10.462}, "sites": [["K", "2c", 0, 0, 0.3213], ["K", "2d", "1/3", "2/3", 0.1127], ["Zr", "1a", 0, 0, 0], ["Zr", "2d", "1/3", "2/3", 0.4759], ["Zr", "2d", "1/3", "2/3", 0.7836], ["O", "6i", 0.165, 0.835, 0.8785], ["O", "6i", 0.4905, 0.5095, 0.6226]], "relaxed_in": "r²SCAN", "starting_structure": "a measured one from the Crystallography Open Database"}, "ground_state": {"method": "r²SCAN", "program": "dft", "energy_above_hull_meV_per_atom": 0, "magnetic_order": "none"}, "notes_on_the_results": {"notes": ["Holes, whose edge lies at Γ: 1.58 mₑ in the ab plane and 59 along c, with a harmonic mean of 2.33. Their density-of-states mass, with all bands and valleys, is 2.69 mₑ. At the edge's own wavevector, the next band lies 0.25 eV lower. Among the states within 0.1 eV of the edge, that vertical distance falls to about 0.12 eV."]}, "run_times": {"this_property": ["r²SCAN single point with band energies, 2 runs (21 atoms, 36 k-points): 12 s (bands at 23 k-points) and 15 s (bands at 28 k-points) on 4 vCPUs (AMD EPYC).", "r²SCAN single point with band energies, 3 runs (21 atoms, 36 k-points): from 13 s (bands at 149 k-points) to 27 s (bands at 320 k-points) on 16 vCPUs (AMD EPYC), summing to 65 s.", "BoltzTraP2, band interpolation and Boltzmann transport (21 atoms, 6 bands, 176 irreducible k-points): 6 s on 4 vCPUs (AMD EPYC).", "Together these used 20 vCPU-minutes."]}}